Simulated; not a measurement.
{"formula": "ZnNbF6", "space_group": "P-1", "property": "electric field gradients and quadrupole couplings", "method": {"name": "r²SCAN", "program": "dft", "known_error": "In our tests on 74 crystals, none a known magnet or with a U, 83 quadrupole couplings lay typically 10% from the measured ones, but small ones can be far off, and in four salts with nearly degenerate d orbitals Fe's Mössbauer splittings were mostly 1.6 to 3 times too large."}, "notes": ["The gradients are for atoms at rest. Vzz is the tensor's principal value of largest size. A coupling is the size of eQVzz/h, for the isotope's tabulated quadrupole moment Q (Stone, IAEA, INDC(NDS)-0833, 2021). A site's number counts its element's sites in the structure's order.", "The gradients are those of the magnetic state, whose order, uneven filling of the orbitals or slight distortion can give a site a gradient or an asymmetry that the structure's symmetry forbids. Where it makes a site's atoms differ, the largest is given. An NQR line leaves out the hyperfine field of that order, which would split it.", "The remaining notes are on the crystal's structure and ground state.", "r²SCAN can choose the wrong magnetic order, or give one to a crystal that really has none."], "caution": "Some of these results are doubtful; see the notes after them.", "structure": {"cell": {"a": 5.103, "b": 5.169, "c": 5.459, "alpha": 63.91, "beta": 64.58, "gamma": 61.88}, "sites": [["Zn", "1a", 0, 0, 0], ["Nb", "1h", 0.5, 0.5, 0.5], ["F", "2i", 0.1434, 0.3682, 0.7448], ["F", "2i", 0.2515, 0.8767, 0.2556], ["F", "2i", 0.363, 0.7434, 0.7594]], "relaxed_in": "r²SCAN", "starting_structure": "a calculated one from the Alexandria database"}, "values": {"sites": {"Zn": {"Vzz_1e21_V_per_m2": 2.2, "asymmetry": 0.6, "isotope": "67Zn", "quadrupole_coupling_size_MHz": 6.48, "highest_NQR_line_MHz": 1.83}, "Nb": {"Vzz_1e21_V_per_m2": 11.8, "asymmetry": 0.87, "Vzz_axis": "at 30° to its shortest bond (to F)", "isotope": "93Nb", "quadrupole_coupling_size_MHz": 91.2, "highest_NQR_line_MHz": 14.2}, "F1": {"Vzz_1e21_V_per_m2": 7.74, "asymmetry": 0.3}, "F2": {"Vzz_1e21_V_per_m2": 8.83, "asymmetry": 0.16}, "F3": {"Vzz_1e21_V_per_m2": 8.87, "asymmetry": 0.36}}}, "ground_state": {"method": "r²SCAN", "program": "dft", "energy_above_hull_meV_per_atom": 20, "magnetic_order": "ferromagnetic", "kind_of_order_is_decided_in_this_method": false}, "notes_on_the_results": {"notes": ["By Löwdin's projections, Nb's d orbitals hold 2.84 electrons, and dxy + dx²−y² − (dxz + dyz)/2 − dz² is +0.60, with z along the axis of Vzz. These counts move charge from anions to cations, so they compare only between sites with like neighbours, and to about 0.03 electron. A positive imbalance makes Vzz more positive, but uneven p orbitals, which aren't counted, often outweigh it.", "Where the asymmetry is near 1, Vzz's sign and axis say little.", "The remaining notes are on the crystal's structure and ground state.", "The crystal's relaxation began in space group R-3 with 8 atoms in the primitive cell, and didn't keep that symmetry.", "The magnetic order is undecided, since the lowest states are too close to rank with confidence.", "Without a U, the gap in r²SCAN of a compound with moments on an open d shell can be several times too narrow."]}, "run_times": {"this_property": ["r²SCAN single point with electric field gradients (8 atoms, 392 k-points, spin-polarised): 38 s on 16 vCPUs (Intel Xeon).", "r²SCAN single point (8 atoms, 392 k-points, spin-polarised): 49 s on 16 vCPUs (Intel Xeon).", "Together these used 23 vCPU-minutes."]}}